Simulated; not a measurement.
{"formula": "K5(CN2)3", "space_group": "Im-3m", "property": "a calculation that gave no result", "of": {"calculation": "magnetocrystalline anisotropy", "settings": {"functional": "r2SCAN", "self-consistent": false}}, "method": {"name": "magnetocrystalline anisotropy, for the crystal as relaxed in r²SCAN", "program": "dft"}, "notes": ["The remaining notes are on the crystal's structure and ground state.", "Without a U, r²SCAN can turn an insulating salt or complex with moments into a metal."], "caution": "The crystal's structure or ground state is in some doubt; see the notes after the results.", "structure": {"cell": {"a": 7.958}, "sites": [["K", "2a", 0, 0, 0], ["K", "8c", 0.25, 0.25, 0.25], ["C", "6b", 0, 0.5, 0.5], ["N", "12e", 0.3451, 0, 0]], "relaxed_in": "r²SCAN", "starting_structure": "a calculated one from the Materials Project"}, "ground_state": {"method": "r²SCAN", "program": "dft", "energy_above_hull_meV_per_atom": 67, "magnetic_order": "ferromagnetic", "kind_of_order_is_decided_in_this_method": false}, "notes_on_the_results": {"notes": ["No orbital moments are given, since the spins' response to spin–orbit coupling could not be solved. By its cubic symmetry the crystal has no anisotropy of second order.", "The remaining notes are on the crystal's structure and ground state.", "The magnetic order is undecided, since no order with opposed spins was tried. DFT often gives a metal weak moments that the real one lacks, so this one's may not be real."]}, "run_times": {"this_calculation": ["r²SCAN single point with force-theorem magnetic anisotropy, stopped by an error (14 atoms, 6×6×6 k-mesh, spin-polarised): 24 s on 16 vCPUs (AMD EPYC)."]}}